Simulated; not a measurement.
{"step": "Al(CH3)2Cl* → Al(CH3)2* + Cl*", "covered_by": "F*, 14 in the cell, or 13.0 a nm²", "face": "RuAl(100)", "about": "Part of a network of reactions for the thermal atomic layer deposition of RuAl on itself. The slab was cut from the crystal at rev-vdW-DF2's lattice (a = 2.993 Å), and is 8.8 Å thick, with its lowest 57% of atoms held and Al outermost. In rev-vdW-DF2 it had the lowest surface energy of 8 endings of 5 low-index faces that aren't polar, each in its smallest cell, at chemical potentials midway between those of the film's equilibria with its two neighbouring solids. In rev-vdW-DF2's tests of this slab with Cl, CO and an adatom, a finer k-mesh than the energies' moved an energy of adsorption by up to 0.02 eV (0.9%), a wider cell (where the site was the same) by 0.02 eV (0.9%), and more held layers by 0.02 eV (1.2%), where the percentages are of those energies' mean size.", "method": "Plane-wave PAW DFT in our DFT code. rev-vdW-DF2 made the structures and vibrations, from starts that learned potentials proposed, and r²SCAN+rVV10, optB88-vdW and RPBE are single points on those structures. optB88-vdW is close kin to rev-vdW-DF2, so their agreement shows little. RPBE has no dispersion, so it binds large fragments too weakly, to the slab and to each other. A star marks what is adsorbed. Energies are electronic, with no zero-point energy unless they say so. PET-MAD ran with D3 dispersion. The slab is Al48Ru36, with its lowest 48 atoms held, in a cell of 1.07 nm² by 27.5 Å, with a dipole correction. Its k-mesh is 2×2 shifted for structures and 3×3 for energies, which are extrapolated from a Gaussian smearing of 0.2 eV. Each energy had a search for lower electronic states. rev-vdW-DF2's also tested for a magnet, and the other methods have spin only where it found one. In a bond or a structure the slab's atoms are marked (s) and the layer's (l), and z is from the slab's highest atom under the layer alone. Atoms count as bonded within 1.22 times the sum of their covalent radii plus 0.1 Å, and hollows of different stacking aren't told apart. Wavenumbers are with the slab held still, so by the reduced mass the stretch of a bond to one of its atoms is too low, by up to about half where that atom is much the lighter. The layer is held still too, so the stretch of a heavy atom's bond to one of its light atoms can be several times too low. The layer's copies are spectators, and whatever the equation names is added to them. Every structure has that same count, which stay whole on the slab but are arranged anew, and its energy is taken against the layer alone, as its own search arranged it, which needn't be the lowest way. What is added can squeeze the spectators into the rest of a small cell, which can cost more than on a wide face at this coverage. Only a metal atom that is added, bare or in a complex, may bond to spectators, and not if one of its ligands is their like. Any other bond to one counts as another species, and so as another step. Whether such a layer would form, or last at a process's temperature, isn't tested here. Each reactant and product is at its lowest found, in a cell of its own with the whole layer. But Al(CH3)2Cl* was sought by landing the free molecule, so a lower form may lie behind a barrier. A path may pass through such a form, and the values still count from the given one.", "the_layer_alone_in_rev-vdW-DF2": {"copies_by_their_bonds": {"F to 2 Al": 10, "F to 1 Al": 4}, "it_rebuilds_the_face": "It moves atoms of the slab by up to about 1.0 Å."}, "search": "The learned potential PET-MAD began 18 scans and 40 guesses with the bonds half made, tried tops in 96 further arrangements of the spectators, and refined the lowest. DFT tried 2 of its lowest paths, and a lower one may exist. Moves between sites, of the spectators too, are taken to be faster than the step.", "known_errors": ["Against 15 barriers of small molecules on Ru, Rh, Ir and NiAl, derived from measurements (three are those of functionals that match molecular beams, one of them RPBE), the mean absolute error was 0.41 eV (46% of the mean size) in rev-vdW-DF2, 0.50 (55%) in r²SCAN+rVV10, 0.35 (39%) in optB88-vdW and 0.16 (18%) in RPBE. On average rev-vdW-DF2 put the 7 from the gas 0.56 eV (77%) too low, the 5 splittings on the surface 0.29 eV (31%) too low and the 3 recombinations 0.28 eV (22%) too high. In rev-vdW-DF2, 29 differences between them of over 0.2 eV (0.87 on average) were 58% off, and 86% had the right sign. So rev-vdW-DF2 missed our pass mark (0.2 eV and 25%, with differences under 50% off and 85% right in sign). RPBE met it. Trends between faces are barely tested. No measured case had a halogen, a precursor or a large ligand, or was on Mo or a silicide.", "In all 26 whole reactions that were checked against tabulated enthalpies (of metal halides, carbonyls and RuO₄), all four methods put the way from the gaseous precursor to the film too far uphill, by a mean 1.6 to 1.9 eV a molecule (47% to 57% of the mean size). Their spread doesn't show this error, and how it's shared among the steps is unknown.", "That check is of clean faces. Among spectators only two values were checked, water's binding among O on Ru and CO's barrier to burning among O on Rh (with 0.44 of a layer, against the measured 0.5), and the mean absolute error was 0.18 eV (20% of the mean size) in rev-vdW-DF2, 0.33 (37%) in r²SCAN+rVV10, 0.18 (21%) in optB88-vdW and 0.27 (30%) in RPBE. These are too few for a pass.", "A lower arrangement may exist. A fragment that is no step's reactant has seldom had such a start.", "Of 161 random states and tops on covered faces, a search twice as long from another seed found one lower by over 0.1 eV for 29 (18%), by 1.12 eV at most, and only a higher one for 25. It found one for 1 of the 2 that had none.", "In 14 random cases with no spin in the narrower cells, VASP's r²SCAN+rVV10 gave the saddles' heights over their two ends within 0.008 eV of this program's on average (1.0% of their mean size), and 0.04 eV at worst."], "outcome": "The top is a saddle that was converged on DFT's forces, with a negative curvature along its mode. DFT relaxations from its two sides gave the structures before and after it. Those could stop at 0.05 eV/Å, so either may be a shelf and no true minimum.", "top_above_the_reactants_eV": {"covered": {"rev-vdW-DF2": 0.42, "r²SCAN+rVV10": 0.47, "optB88-vdW": 0.44, "RPBE": 0.45, "range": "0.05 eV, 11% of their mean size (0.05 eV without RPBE)"}, "clean": {"rev-vdW-DF2": 0.54, "r²SCAN+rVV10": 0.67, "optB88-vdW": 0.51, "RPBE": 0.46}}, "top_above_the_free_molecule_eV": {"covered": {"rev-vdW-DF2": -1.11, "r²SCAN+rVV10": -1.29, "optB88-vdW": -1.23, "RPBE": 0.19, "range": "1.48 eV, 155% of their mean size (0.18 eV without RPBE)", "signs": "differ, but only by RPBE's"}, "clean": {"rev-vdW-DF2": -1.24, "r²SCAN+rVV10": -1.28, "optB88-vdW": -1.28, "RPBE": -0.42}}, "rise_of_the_top_from_the_clean_face_eV": {"rev-vdW-DF2": 0.13, "r²SCAN+rVV10": -0.01, "optB88-vdW": 0.05, "RPBE": 0.61, "range": "0.62 eV, 310% of their mean size (0.14 eV without RPBE)", "signs": "too near zero to tell"}, "rates": {"about": "By transition-state theory, at kT/h over the highest in free energy of the top and the two sides, with no tunnelling, diffusion or count of equivalent paths. Where two fragments meet, a constant is per site, and is to be multiplied by both coverages. The adsorbate's atoms vibrate harmonically on a rigid slab, with imaginary modes and those under 50 cm⁻¹ raised to that, which understates the entropy of what is loosely bound. They leave out the layer's own vibrations and the entropy of its arrangements. The products apart have no energy here, so no rise to them is counted.", "°C": [200, 300, 400], "forward": {"rev-vdW-DF2_zero_point_change_to_the_top_eV": 0.0, "rev-vdW-DF2_prefactor_over_the_top_at_300_°C_per_s": "1.8e+12", "log10_rate_constant_per_s": {"rev-vdW-DF2": [7.8, 8.6, 9.1], "r²SCAN+rVV10": [7.3, 8.2, 8.8], "optB88-vdW": [7.6, 8.4, 9.0], "RPBE": [7.5, 8.3, 8.9], "range": [0.5, 0.4, 0.3], "range_without_RPBE": [0.5, 0.4, 0.3]}}, "from_the_gas": {"about": "Of an ideal gas that is trapped at every collision, and then either leaves or takes this step, on 15 sites a nm². It assumes a free way to where the path begins, which may be a ready hole in the layer, so the real chance may be orders of magnitude lower.", "collisions_per_site_and_s_at_10_Pa": [8400.0, 7600.0, 7000.0], "log10_chance_per_collision_if_the_way_in_is_free": {"rev-vdW-DF2": [0.0, 0.0, 0.0], "r²SCAN+rVV10": [0.0, 0.0, 0.0], "optB88-vdW": [0.0, 0.0, 0.0], "RPBE": [-8.2, -7.7, -7.2], "range": [8.2, 7.7, 7.2], "range_without_RPBE": [0.0, 0.0, 0.0]}}}, "in_rev-vdW-DF2": {"apart": {"Al(CH3)2Cl*": "Cl to 1 Al; Al to a spectator's F", "Al(CH3)2*": "no bond to the slab; Al to a spectator's F (×2)"}, "along_the_path": {"before": {"eV_against_the_top_on_the_structures_mesh": -0.3, "parting_Al1–Cl10_Å": 2.41, "bonded": "Cl to 1 Al; Al to a spectator's F"}, "top": {"eV_against_the_top_on_the_structures_mesh": 0.0, "parting_Al1–Cl10_Å": 3.48, "bonded": "Cl to 1 Al; Al to a spectator's F"}, "after": {"eV_against_the_top_on_the_structures_mesh": -0.57, "parting_Al1–Cl10_Å": 4.7, "bonded": "Cl to 1 Al; Al to a spectator's F (×2)"}}, "at_the_top": {"bonds_to_the_slab_Å": {"Cl10–Al(s)": [2.2]}, "own_bonds_Å": {"Al1–C2": 1.93, "Al1–C6": 1.93}, "bader_charge_e": 0.15, "bader_charges_e": {"Al1": 2.31, "C2": -0.76, "C6": -0.77, "Cl10": -0.79}, "work_function_eV": {"the_layer_alone": 6.66, "with_it": 5.24}, "wavenumbers_cm-1": "63i 46 60 96 104 112 120 144 164 167 274 338 580 584 636 695 734 738 1194 1195 1394 1399 1400 1408 2947 2950 3019 3020 3029 3031", "to_the_nearest_spectators_Å": ["Al1–F(l) 1.78", "Cl10–F(l) 3.16", "Cl10–F(l) 3.16"], "structure_Å": "Al1 0.00 0.00 2.64; C2 -1.05 -1.43 3.41; H3 -0.81 -2.41 2.96; H4 -2.13 -1.25 3.24; H5 -0.88 -1.50 4.49; C6 0.94 1.50 3.41; H7 1.96 1.61 2.99; H8 1.03 1.39 4.50; H9 0.41 2.45 3.20; Cl10 2.71 -1.81 1.41; Al(s) 2.68 -1.78 -0.79; F(l) 0.13 -0.09 0.88; F(l) 2.87 1.24 0.59; F(l) -0.05 -3.12 0.59"}}, "notes": ["Al(CH3)2Cl* is bound differently on the clean face (Al to 4 Al and 1 Ru; C to 1 Al; Cl to 1 Al), so the two faces' values are of unlike states.", "Al(CH3)2* is bound differently on the clean face (Al to 4 Al and 1 Ru; C to 1 Al), so the two faces' values are of unlike states.", "The two faces' tops are bound in unlike ways, so their difference includes a change of path."], "doubts": ["The barrier to getting through the layer from the gas has no estimate here, and may be what limits this step.", "Some of these results are doubtful; see the notes after them."], "notes_on_the_results": {"doubts": ["Al(CH3)2Cl*, with the layer, moves an atom of the slab by about 0.93 Å, so it doesn't simply lie on the face as that was cut.", "In rev-vdW-DF2 1 of 6 starts of Al(CH3)2Cl* didn't stay as they were. The lowest of those moved an atom of the surface by 2.1 Å, 0.55 eV above the given state.", "Al(CH3)2*, with the layer, moves an atom of the slab by about 0.92 Å, so it doesn't simply lie on the face as that was cut."]}, "run_times": ["a search for a fragment's layers with the learned potential PET-MAD (109 atoms): 2,915 s on 16 vCPUs (AMD EPYC).", "anneals by molecular dynamics, and relaxations with a learned potential, and not DFT (98 atoms): 119 s on one shared H100.", "relaxations with a learned potential, and not DFT (98 atoms): 1 s on one shared H100.", "rev-vdW-DF2 relaxation of a slab in our DFT code, 5 runs (98 atoms): 70 to 86 s each on 16 vCPUs (AMD EPYC).", "rev-vdW-DF2 single point on a slab in our DFT code, with a search for lower electronic states, 4 runs (98 to 108 atoms): 65 to 380 s each on 16 vCPUs (AMD EPYC, Intel Xeon).", "a search for a fragment's poses with the learned potential PET-MAD (94 atoms): 673 s on 16 vCPUs (AMD EPYC).", "a search for a step's saddles with the learned potential PET-MAD, 2 runs (94 to 108 atoms): 1,490 to 1,509 s each on 16 vCPUs (AMD EPYC).", "a search for a fragment's poses among spectators with the learned potential PET-MAD (108 atoms): 746 s on 16 vCPUs (AMD EPYC).", "rev-vdW-DF2 search for a saddle and its ends in our DFT code, with the learned potential PET-MAD choosing the steps (108 atoms): 483 s on 16 vCPUs (AMD EPYC).", "r²SCAN+rVV10 single point on a slab in our DFT code, with a search for lower electronic states, 2 runs (98 to 108 atoms): 108 to 159 s each on 16 vCPUs (AMD EPYC).", "optB88-vdW single point on a slab in our DFT code, with a search for lower electronic states, 2 runs (98 to 108 atoms): 55 to 57 s each on 16 vCPUs (AMD EPYC).", "RPBE single point on a slab in our DFT code, with a search for lower electronic states, 2 runs (98 to 108 atoms): 24 to 69 s each on 16 vCPUs (AMD EPYC, Intel Xeon).", "rev-vdW-DF2 force constants of an adsorbate by finite differences in our DFT code, 2 runs (108 atoms): 556 to 671 s each on 16 vCPUs (Intel Xeon)."]}